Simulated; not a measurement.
{"formula": "Pm2O3", "space_group": "Ia-3", "property": "Bader charges", "method": {"name": "r²SCAN, with Bader's analysis of the density", "program": "our DFT code", "known_error": "In our tests on ten compounds of lanthanides with 4f in the core, our DFT code's charge on the lanthanide was 0.03 to 0.08 e higher than VASP's, and no other element's differed by more."}, "notes": ["A Bader charge is not an oxidation state: in a salt it's usually smaller, and in an alloy it also counts how the atoms share the space.", "Our own script averages the atoms' charges, and gives any maximum of the density on a bond between two like atoms of a non-metal or metalloid to those atoms.", "The remaining notes are on the crystal's structure and ground state.", "Pm is calculated as trivalent, with its 4f electrons held in the core, so their moment and levels are left out. Its PAW file is pslibrary's, regenerated with an added f projector that was set by agreement with VASP.", "The gap in r²SCAN is usually too narrow, but the 4f levels that are left out, above all Pr's and Tb's, can really lie inside a wide gap, and make the real one narrower still."], "values": {"mean_charges_e": {"Pm": 2.16, "O": -1.44}, "mean_basin_volumes_Å3": {"Pm": 17.0, "O": 16.6}}, "structure": {"cell": {"a": 11.032}, "sites": [["Pm", "8a", 0, 0, 0], ["Pm", "24d", 0.2811, 0, 0.25], ["O", "48e", 0.1001, 0.1407, 0.6288]], "relaxed_in": "r²SCAN", "starting_structure": "a calculated one from the Materials Project"}, "ground_state": {"method": "r²SCAN", "program": "our DFT code", "energy_above_hull_meV_per_atom": 0, "magnetic_order_without_4f_moments": "none"}, "run_times": {"this_property": ["Our DFT code, r²SCAN single point with Bader charges (40 atoms, 4×4×4 k-mesh): 19 s on 16 vCPUs (AMD EPYC)."]}}